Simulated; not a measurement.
{"formula": "SrMgIn3", "space_group": "I-4m2", "property": "optical response and colour of a metal", "method": {"name": "r²SCAN", "program": "dft", "known_error": "In our tests on 21 metals, its reflectance near 633 nm missed the measured one by 4 percentage points in the median, but by 19 to 28 in copper, TiN and AuAl₂, and in an earlier test by 38 in VN."}, "notes": ["The spectrum is that of independent particles, without local fields or spin–orbit coupling. The free electrons' damping isn't calculated, but taken as 0.1 eV. The transitions between bands are smeared by 0.1 eV, and their lifetimes, which would smooth peaks and dips, are left out.", "A reflectance is a flat surface's at normal incidence, and the colour is that of its mirror reflection in daylight. They and ε are means over polarisations. The film is free-standing and has that mean ε, and the sunlight is AM1.5G. The sphere is far smaller than the wavelength, and a value for a range is a mean over photon energy.", "The lowest plasmon is taken as the first energy at which ε₁ rises through zero with an ε₂ under 2, or under 5 if that zero is sharp. The strongest peak of energy loss can lie far higher. Over 8 eV ε₁ often grazes zero, so the plasmon can be many eV wide, and another zero could have counted. Its energy hasn't been tested against measurement."], "caution": "The crystal's structure or ground state is in some doubt; see the notes after the results.", "values": {"unscreened_plasma_energy_of_free_electrons_eV": 4.26, "least_unscreened_plasma_energy_over_polarisations_eV": 3.1, "polarisation_of_plasmon_and_onset": "across c", "lowest_plasmon_eV": 11.06, "interband_onset_eV": null, "reflectance_percent": {"450 nm": 58, "550 nm": 58, "633 nm": 60, "650 nm": 59}, "permittivity_at_633_nm": {"ε1": 0.11, "ε2": 30}, "interband_ε2": {"0.5 eV": 15, "0.75 eV": 18, "1 eV": 24, "1.25 eV": 26, "1.5 eV": 26, "2 eV": 29, "3 eV": 18, "5 eV": 3.6}, "colour_CIELAB": {"L*": 81, "a*": 1, "b*": 1, "C*": 1}, "sunlight_absorbed_by_an_opaque_piece_percent": 42, "daylight_through_a_10_nm_film_percent": 18, "width_of_hyperbolic_range_eV": 0.3, "absorption_of_a_small_sphere_in_water_um2_per_um3": {"400 to 700 nm": 12, "700 to 1350 nm": 5.1}, "mean_interband_ε2_from_800_to_2500_nm": 22}, "structure": {"cell": {"a": 4.7, "c": 12.64}, "sites": [["Sr", "2a", 0, 0, 0], ["Mg", "2c", 0, 0.5, 0.25], ["In", "2d", 0, 0.5, 0.75], ["In", "4e", 0, 0, 0.389]], "relaxed_in": "r²SCAN", "starting_structure": "a calculated one from the Materials Project"}, "ground_state": {"method": "r²SCAN", "program": "dft", "energy_above_hull_meV_per_atom": 0, "magnetic_order": "none"}, "notes_on_the_results": {"notes": ["The free electrons' plasma energy is 4.26 eV (4.7 across c and 3.1 along c). The plasmon is given for light polarised across c, where the crystal conducts best. That polarisation's ε₁ first rises through zero at 1.04 eV, but with an ε₂ of 14 that is too damped to count as a plasmon. The lowest zero that is sharp, or has little loss, is the plasmon at 11.06 eV.", "Up to 8 eV, the mean ε₂ of the transitions between bands has a local peak of 30 at 1.9 eV. For light polarised across c, the ε₂ of the transitions between bands is already over 1 at 0.3 eV, the lowest energy that is looked at, so no onset is given. A clear window, in which it stays under 1 just above the plasmon, is looked for only where the plasmon lies under 5 eV.", "At 633 nm, by axis, ε is 4.3 + 29i across c and −8.2 + 31i along c. Depending on the polarisation, it reflects 57% across c and 66% along c, a contrast of 8 points by the unrounded values.", "The absorption of a small sphere of it in water has no strong, clear peak between 0.5 and 5 eV, but rises to 119 μm² per μm³ by 5 eV. The sphere's plasmon needs ε₁ near −3.5 and a small ε₂.", "From 0.54 eV to 0.84 eV the crystal is hyperbolic: ε₁ is negative for one polarisation and positive for another, and in both larger in size than ε₂. The loss matters least at 0.62 eV, where ε is −36 + 27i across c and 29 + 24i along c. Its lower end is set by the positive ε₁, where ε is 20 + 20i along c. Its upper end is set by the negative ε₁, where ε is −13 + 14i across c.", "The remaining notes are on the crystal's structure and ground state.", "Learned potentials relaxed some other structures of this formula and put them higher, and DFT didn't calculate them, so one may still be lower."]}, "run_times": {"this_property": ["r²SCAN single point with independent-particle optics (5 atoms, 512 k-points, 44 empty bands): 2.5 min on 4 vCPUs (AMD EPYC)."]}}